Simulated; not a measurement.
{"formula": "Pd7SnSb2", "space_group": "I4/mmm", "property": "orbital make-up of the electronic states", "method": {"name": "r²SCAN, with Löwdin's projections of the states", "program": "our DFT code", "known_error": "In our tests on 61 crystals, our DFT code and VASP agreed within 0.05 eV on a centre and 1 point on a share nine times in ten, but another choice of orbitals often changes a share by 10 to 60% of itself, and typically moves a centre by 0.1 eV, or by 0.3 for an early metal's d and 0.7 for a metal's p."}, "notes": ["Our DFT code projects the states on free atoms' orbitals, made orthogonal by Löwdin's method, and our own script averages over energy, so counts and shares are approximate.", "A shell's centre is the mean energy of the middle 80% of its filled states, over all its element's atoms, and its marks are the means around their 10% and 90% points. Its count includes its share of the bonds, so a formally empty shell has one too.", "Energies are from the Fermi level, and states are counted down to −12 eV, or −17 for Sn 5s, Sn 5p, Sb 5s and Sb 5p. A shell may have gaps between its marks, so its centre is a mean and needn't be a level. Weight in a distant band can pull a mark far out, and the centre too.", "Densities of states are of both spins, and are converged to about 5%, except beside narrow peaks and in dips. Those at the Fermi level are averaged over about 0.1 eV, so beside a steep edge they take in its tail.", "The rest of the states lies in shells that aren't named, such as most elements' outer s, or in no orbital, as between the atoms. Most metals' empty p shells aren't projected on, so their neighbours' counts and shares take in part of that weight.", "These states are calculated without spin–orbit coupling, which would split Sb 5p and Sn 5p."], "structure": {"cell": {"a": 4.025, "c": 22.144}, "sites": [["Pd", "2a", 0, 0, 0], ["Pd", "4d", 0, 0.5, 0.25], ["Pd", "8g", 0, 0.5, 0.0899], ["Sn", "2b", 0, 0, 0.5], ["Sb", "4e", 0, 0, 0.1687]], "relaxed_in": "r²SCAN", "starting_structure": "a calculated one from the Alexandria database"}, "values": {"filled_shells": {"Pd 4d": {"electrons_per_atom": 9.4, "centre_eV": -3.3, "lower_mark_eV": -5.2, "upper_mark_eV": -1.7}, "Sn 5s": {"electrons_per_atom": 1.4, "centre_eV": -8.06, "lower_mark_eV": -9.7, "upper_mark_eV": -1.4}, "Sn 5p": {"electrons_per_atom": 2.5, "centre_eV": -4.34, "lower_mark_eV": -6.1, "upper_mark_eV": -0.9}, "Sb 5s": {"electrons_per_atom": 1.6, "centre_eV": -10.35, "lower_mark_eV": -11.3, "upper_mark_eV": -3.8}, "Sb 5p": {"electrons_per_atom": 3.3, "centre_eV": -4.23, "lower_mark_eV": -6.1, "upper_mark_eV": -0.9}}, "states_at_the_fermi_level_per_eV_per_atom": 0.27, "mean_states_per_eV_per_atom_in_ranges_from_the_fermi_level": {"−1.5 to 0 eV": 0.46, "−0.3 to 0 eV": 0.24, "0 to 0.3 eV": 0.43, "0 to 1.5 eV": 0.44}, "shares_at_the_fermi_level_percent": {"Pd 4d": 44, "Sb 5p": 30, "Sn 5p": 12, "Sb 5s": 2, "Sn 5s": 2, "the rest": 11}, "states_at_the_fermi_level_per_eV_per_atom_of_its_element": {"Pd 4d": 0.17, "Sn 5s": 0.043, "Sn 5p": 0.32, "Sb 5s": 0.023, "Sb 5p": 0.41}}, "ground_state": {"method": "r²SCAN", "program": "our DFT code", "energy_above_hull_meV_per_atom": 30, "magnetic_order": "none"}, "notes_on_the_results": {"notes": ["Within 1.5 eV of the Fermi level the density of states, per eV and atom and averaged over about 0.1 eV, is highest (0.82) at −1.45 eV. Within 1.5 eV of the Fermi level it is lowest (0.24) at −0.15 eV."]}, "run_times": {"this_property": ["Our DFT code, r²SCAN single point with density of states (10 atoms, 9×9×9 k-mesh, 17×17×17 k-mesh for the density of states): 32 s on 16 vCPUs (AMD EPYC)."]}}